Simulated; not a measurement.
{"formula": "Zr2SeS2", "space_group": "Immm", "property": "band gap", "method": {"name": "HSE06, without phonons or spin–orbit coupling", "program": "dft", "known_error": "In our tests HSE06 closed several narrow gaps, of up to 0.3 eV, and an optical one of 0.75 eV. A zero can also be false where the real crystal has a lower symmetry."}, "notes": ["The calculation keeps the crystal's symmetry, so it could miss a gap that needs orbitals or charges to order, or atoms to pair."], "caution": "The crystal's structure or ground state is in some doubt; see the notes after the results.", "values": {"band_gap_eV": 0.0}, "structure": {"cell": {"a": 3.731, "b": 5.111, "c": 11.303}, "sites": [["Zr", "4i", 0, 0, 0.1724], ["Se", "2b", 0, 0.5, 0.5], ["S", "4j", 0.5, 0, 0.3349]], "relaxed_in": "r²SCAN", "starting_structure": "a calculated one from the Alexandria database"}, "ground_state": {"method": "r²SCAN", "program": "dft", "energy_above_hull_meV_per_atom": 58, "band_gap_eV": 0.0, "magnetic_order": "none"}, "notes_on_the_results": {"notes": ["The remaining notes are on the crystal's structure and ground state.", "Another structure of this formula, one from Alexandria in space group C2/c, lies 20 meV per atom below the crystal."]}, "run_times": {"this_property": ["HSE06 single point with band energies (5 atoms, 144 k-points, bands at 8 k-points): 18 s on 16 vCPUs (Intel Xeon)."]}}